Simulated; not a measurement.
{"formula": "Cu6Hg3As4S12", "space_group": "R3", "property": "point defect", "of": {"defect": "F on S's site", "site": ["S", "9b", 0.11, 0.3448, 0.7197]}, "method": {"name": "r²SCAN supercell at one k-point, searched from several starting structures in PBEsol, corrected for its size, and set against HSE06's band edges", "program": "VASP 6.6.1, with our DFT code for the band edges and the permittivity, and pydefect 0.10.1 for the correction"}, "notes": ["F₂ is taken as no richer than at 1000 K and 1 bar, and all else is at 0 K.", "Only the nearest neighbours are listed, so longer bonds may be left out.", "The remaining notes are on the crystal's structure and ground state.", "r²SCAN puts Cu's and Ag's filled d levels too high, so such a compound's gap is typically 0.6 to 1.1 eV too narrow, and can close."], "structure": {"cell": {"a": 13.78, "c": 9.332}, "sites": [["Cu", "9b", 0.0347, 0.5964, 0], ["Cu", "9b", 0.0515, 0.1551, 0.6728], ["Hg", "9b", 0.109, 0.3638, 0.9971], ["As", "3a", 0, 0, 0.3093], ["As", "9b", 0.1698, 0.1164, 0.9906], ["S", "9b", 0.0386, 0.6099, 0.754], ["S", "9b", 0.0588, 0.1665, 0.4266], ["S", "9b", 0.11, 0.3448, 0.7197], ["S", "9b", 0.1933, 0.1295, 0.7486]], "relaxed_in": "r²SCAN", "starting_structure": "a measured one from the Crystallography Open Database"}, "values": {"host_band_gap_eV": 1.25, "stable_charges": [1, -1], "transition_levels": [{"charges": "+1/-1", "above_valence_band_eV": 0.38, "below_conduction_band_eV": 0.87}], "formation_energy_with_fermi_level_at_valence_band_top_eV": {"+1": 0.57, "-1": 1.33, "-2": 3.04, "-3": 4.02}, "formation_energy_with_fermi_level_in_mid_gap_eV": 0.7, "growth_for_these_energies": {"favours_the_defect": "most", "chemical_potentials_from_elements_at_0_K_eV": {"F": -3.03, "S": -0.34}, "in_equilibrium_with": ["the phases into which the crystal would decompose, in its place", "elemental As", "solid As₄S₄ from the Materials Project", "solid AsF₃ from the Materials Project"]}}, "ground_state": {"method": "r²SCAN", "program": "our DFT code", "energy_above_hull_meV_per_atom": 29, "magnetic_order": "none"}, "notes_on_the_results": {"notes": ["Charges from +1 to −3 were calculated, in a supercell of 50 atoms whose images lie 10.1 Å apart. There, at one mean-value k-point, away from Γ, VASP relaxed 22 defect structures with PBEsol, and then, with r²SCAN, the best at each charge that the defect held. A relaxation stops, often at its first step in the second functional, once it is predicted to gain under 4 meV more in the first or 8 meV in the second, and that gain is counted. One that runs out of steps may have up to 50 meV left. The size correction (after Kumagai and Oba) uses a static permittivity of 15.3 to 15.5 by axis, from our DFT code's perturbation theory with r²SCAN. That functional gives this crystal a direct gap of only 0.53 eV, so the permittivity is a rough one, from a coarse k-mesh that avoids the points of high symmetry. Of three sites it is on the one that is lowest at a charge of +1, by 0.35 and 0.62 eV in PBEsol. Its other charges were started only there, and on another site its levels may differ. Of the four sites that S has, only three were calculated.", "Aligned by the mean electrostatic potential, HSE06's valence-band top lies 0.53 eV below r²SCAN's, and its conduction-band bottom 0.17 eV above r²SCAN's, whose gap is 0.54 eV with the supercell's settings. These values leave out spin–orbit coupling, which hardly changes the ground state's gap. Unless it is said below, a deep level stays put while those edges move, so its depth changes by that edge's shift.", "The level (+1/−1) takes more than one electron at once (negative U), and there the charge 0 lies 0.34 eV higher by a hydrogen-like estimate.", "At a charge of +1, it has 1 As at 1.83 Å, where S had 1 As at 2.30 Å, 1 Cu at 2.36 Å and 2 Hg at 2.59 Å (of which 1 Cu is now 3.17 Å away and 2 Hg are now 3.01 to 3.15 Å away), and lies 0.5 Å off the site. At a charge of −1, it has 1 As at 1.82 Å, where S had 1 As at 2.30 Å, 1 Cu at 2.36 Å and 2 Hg at 2.59 Å (of which 1 Cu is now 2.56 Å away and 2 Hg are now 2.86 to 3.09 Å away), and lies 1.2 Å off the site, and 2 Hg atoms have moved 0.7 Å towards the defect's site.", "At a charge of −3 it or the atoms near it can rearrange, but the best such structure that was found misses being stable by 0.20 eV where it comes nearest: it has 1 Cu at 2.11 Å and 1 Hg at 2.52 Å, where S had 1 As at 2.30 Å, 1 Cu at 2.36 Å and 2 Hg at 2.59 Å (of which 1 Hg is now 2.84 Å away and 1 As is now 2.74 Å away), and lies 1.1 Å off the site, and 2 Hg atoms have moved 0.8 Å towards the defect's site.", "These energies put the crystal 29 meV per atom above its competing phases of other formulas, which is within the functional's error, so it is taken as level with them, which narrows the chemical potentials' range or fixes them."], "on_the_method": {"known_error": "Twenty donors' levels were 0.15 eV from measured ones on average, but the seven deeper than 0.1 eV were 0.4 off and the worst 1.4; formation energies were 0.5 eV off for Schottky and Frenkel pairs, nearly all in halides, and a like calculation of neutral oxygen vacancies was 0.8 eV off."}}, "run_times": {"this_property": ["Our DFT code, HSE06 single point with band energies (25 atoms, 28 k-points, bands at 2 k-points): 4.8 min on 16 vCPUs (AMD EPYC).", "Our DFT code, r²SCAN single point with band energies (25 atoms, 54 k-points, bands at 4 k-points): 15 s on 16 vCPUs (AMD EPYC).", "Our DFT code, r²SCAN DFPT permittivity and Born charges with their ground state (25 atoms, 3×3×3 k-mesh): 11 min on 16 vCPUs (AMD EPYC).", "Our DFT code, r²SCAN DFPT Γ-point phonons with their ground state (25 atoms, 3×3×3 k-mesh): 2.9 min on 16 vCPUs (AMD EPYC).", "pydefect, finite-size charge corrections, 23 runs: 2 to 3 s each on 4 vCPUs (AMD EPYC), summing to 62 s.", "Its runs, timed or not, include those on the perfect crystal, and any on an element, but not those behind its hull of competing phases."]}}